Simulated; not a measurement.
{"formula": "Sr3(BO3)As", "space_group": "P6_3/mmc", "property": "surface energy and band edges", "of": {"face": "(1 0 -1 3)", "termination": "half a plane of As, with SrO3 at 0.84 Å beneath it as cut"}, "method": {"name": "r²SCAN on a slab, with HSE06 for the band edges that are marked so", "program": "dft", "known_error": "In our tests on ten faces, ionisation energies were on average 0.4 eV off in HSE06 and 0.8 in r²SCAN, and up to 1.1 and 1.7 too low (MgO), and seven faces' affinities 0.3 and 0.4 eV off on average, and up to 0.9 and 1.2; the surface energy is untested."}, "notes": ["The band edges are the crystal's own, and leave out the face's states in the gap.", "The cut leaves half of one plane on each side, and a face that ends in a whole plane can have very different values.", "The cut breaks 10.0 Sr–O (2.53 to 2.65 Å) and 8.0 Sr–As (3.25 to 3.33 Å) bonds per nm², for the two new faces together.", "The slab is bare and stoichiometric. A learned potential (PET-OMat) chose its cut and starting positions, from which r²SCAN relaxed it, with its middle held. A reconstruction may have been missed.", "The remaining notes are on the crystal's structure and ground state.", "The gap in r²SCAN is typically 20 to 30% too narrow, by our tests."], "caution": "Some of these results are doubtful; see the notes after them.", "values": {"surface_energy_J_per_m2": 1.03, "ionisation_energy_eV": 4.03, "electron_affinity_eV": 1.55, "ionisation_energy_hse06_eV": 4.29, "electron_affinity_hse06_eV": 1.52, "gap_at_face_eV": 0.31, "filled_surface_states_above_valence_top_eV": 0.71, "empty_surface_states_below_conduction_bottom_eV": 1.45, "tensile_surface_stress_averaged_over_directions_N_per_m": 0.0, "outer_atoms_move_out_from_slab_middle_A": {"As": -0.27}}, "structure": {"cell": {"a": 5.282, "c": 12.999}, "sites": [["Sr", "2b", 0, 0, 0.25], ["Sr", "4f", "1/3", "2/3", 0.6037], ["B", "2c", "1/3", "2/3", 0.25], ["As", "2a", 0, 0, 0], ["O", "6h", 0.4841, 0.9682, 0.25]], "relaxed_in": "r²SCAN", "starting_structure": "a calculated one, made by putting other elements into a structure from the Materials Project or the Crystallography Open Database and relaxing it with the learned potential PET-OMat", "slab": {"atoms": 192, "thickness_A": 18.9, "surface_cell": {"a": 10.56, "b": 19.09, "gamma": 82.0}}}, "ground_state": {"method": "r²SCAN", "program": "dft", "energy_above_hull_meV_per_atom": 0, "magnetic_order": "none"}, "notes_on_the_results": {"notes": ["Another cut of this face, which the learned potential puts about as low or lower, wasn't calculated to the end or failed a check."]}, "run_times": {"this_property": ["The learned potential PET-OMat, first guess at the structure, which DFT may not use (16 atoms): 12 s on 4 vCPUs (AMD EPYC).", "The learned potential PET-OMat, screening and relaxations of candidate slabs, 4 runs (at most 128 atoms): from 73 s (1 face) to 10 min (13 faces) on 16 vCPUs, summing to 23 min.", "r²SCAN single point, 12 runs: from 9 s (16 atoms, 32 k-points) to 12 min (96 atoms, 8 k-points, cell with vacuum) on 4 vCPUs, summing to 31 min.", "r²SCAN single point, 2 runs (cell with vacuum): 8 s (64 atoms, 66 k-points) and 13 s (96 atoms, 33 k-points) on one H100 GPU.", "r²SCAN single point, 14 runs: from 11 s (16 atoms, 605 k-points) to 4.4 min (80 atoms, 44 k-points, cell with vacuum) on 16 vCPUs (AMD EPYC), summing to 20 min.", "r²SCAN relaxation in a fixed cell, 6 runs (cell with vacuum): from 29 s (32 atoms, 8 k-points, 6 steps) to 6.8 min (192 atoms, 6 k-points, 7 steps) on 16 vCPUs (AMD EPYC), summing to 16 min.", "r²SCAN single point with band energies, 3 runs (cell with vacuum): from 2.2 min (64 atoms, 24 k-points, bands at 18 k-points) to 8.2 min (192 atoms, 6 k-points, bands at 10 k-points) on 16 vCPUs (AMD EPYC), summing to 17 min.", "r²SCAN single point with band energies, 2 runs (16 atoms, bands at 1 k-point): 7 s (32 k-points) and 12 s (50 k-points) on 4 vCPUs.", "HSE06 single point with band energies (16 atoms, 50 k-points, bands at 2 k-points): 24 s on 16 vCPUs (AMD EPYC).", "HSE06 single point, 3 runs (cell with vacuum): from 88 s (32 atoms, 8 k-points) to 7.3 min (96 atoms, 4 k-points) on 16 vCPUs (AMD EPYC), summing to 15 min.", "Together these used 26 vCPU-hours and 21 s of an H100.", "These runs were for 7 cuts of its faces together."]}}